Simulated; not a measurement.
{"formula": "BiTeS", "space_group": "C2/m", "property": "Seebeck coefficient against doping and temperature", "of": {"carriers": "electrons"}, "method": {"name": "Boltzmann equation at a constant relaxation time, on HSE06's bands with spin–orbit coupling, as our own script fitted them to its levels and r²SCAN's", "program": "The DFT code and BoltzTraP2 26.3.1", "known_error": "In our tests on five undoped semimetals at 300 K, it had the wrong sign in two, and missed the measured coefficients by 8 to 79 μV/K, while it gave another, Fe₂VAl, a false gap of about 1 eV. In later tests with the DFT code on ScAs and WSi₂, whose bands overlap by over 1 eV, it had the right signs, and missed their small coefficients by up to 7 μV/K. Our only test on a doped crystal whose bands overlap by over 0.1 eV in r²SCAN was Cu₃SbSe₄, which is really a semiconductor, and there it missed measured coefficients by up to 370 μV/K."}, "notes": ["BoltzTraP2 interpolated the bands from 708 k-points that symmetry leaves distinct, and misses further points near the edges by about 10 meV.", "Each mass is that of one parabolic band with as many electrons and the same conductivity or Seebeck coefficient. Those are of the electrons alone, and count the undoped crystal's own among them.", "While one sign of carrier conducts, the coefficient depends on how the relaxation time changes with energy, and not on its length. The second set of values has scattering in proportion to the density of states, which in doped crystals missed measurements by more, nearly always falling short, and sometimes had the wrong sign. Among undoped semimetals it had the measured sign in CoSi, NbP, NbAs, TaAs and ScAs, but on r²SCAN's bands not in Fe₂VAl.", "Doping only moves the Fermi level in the static crystal's bands, which is crude at 10²¹ per cm³. Phonon drag and polarons are left out, and whether the crystal can be so doped or so heated isn't calculated."], "caution": "Some of these results are doubtful; see the notes after them.", "values": {"net_doping_per_cm3": [1e+18, 1e+19, 1e+20, 1e+21], "seebeck_coefficient_microvolt_per_K": {"300 K": [-56, -68, -107, -12], "600 K": [-122, -133, -157, -28], "900 K": [-142, -147, -164, -42]}, "seebeck_coefficient_with_scattering_by_density_of_states_microvolt_per_K": {"300 K": [-50, -52, -5, -21], "600 K": [-46, -48, -50, -38], "900 K": [-61, -63, -74, -44]}, "seebeck_coefficient_by_axis_microvolt_per_K": {"best conducting": {"300 K": [-110, -109, -111, -12], "600 K": [-204, -203, -172, -29], "900 K": [-222, -220, -194, -43]}, "second": {"300 K": [101, 100, -55, 12], "600 K": [126, 125, 56, 13], "900 K": [137, 137, 121, -24]}, "third": {"300 K": [12, -1, -65, 10], "600 K": [20, 10, -60, 7], "900 K": [38, 32, -18, 3]}}, "conductivity_over_relaxation_time_1e18_per_ohm_m_s": {"300 K": [6.4, 7.0, 22, 160], "600 K": [11, 11, 24, 150], "900 K": [17, 18, 28, 150]}, "conductivity_over_relaxation_time_by_axis_1e18_per_ohm_m_s": {"best conducting": {"300 K": [14, 16, 62, 470], "600 K": [23, 26, 65, 450], "900 K": [39, 42, 74, 430]}, "second": {"300 K": [4.1, 3.5, 2.5, 4.6], "600 K": [6.6, 6.1, 3.8, 4.5], "900 K": [9.6, 9.2, 6.3, 4.7]}, "third": {"300 K": [1.3, 1.3, 2.2, 4.2], "600 K": [1.9, 1.9, 2.3, 4.3], "900 K": [2.6, 2.6, 2.6, 4.3]}}, "undoped_seebeck_coefficient_microvolt_per_K": {"300 K": -55, "600 K": -121, "900 K": -141}, "undoped_seebeck_coefficient_with_scattering_by_density_of_states_microvolt_per_K": {"300 K": -50, "600 K": -46, "900 K": -61}, "undoped_seebeck_coefficient_by_axis_microvolt_per_K": {"best conducting": {"300 K": -110, "600 K": -205, "900 K": -222}, "second": {"300 K": 101, "600 K": 126, "900 K": 137}, "third": {"300 K": 14, "600 K": 21, "900 K": 39}}, "undoped_conductivity_over_relaxation_time_1e18_per_ohm_m_s": {"300 K": 6.3, "600 K": 11, "900 K": 17}, "undoped_conductivity_over_relaxation_time_by_axis_1e18_per_ohm_m_s": {"best conducting": {"300 K": 13, "600 K": 23, "900 K": 39}, "second": {"300 K": 4.2, "600 K": 6.7, "900 K": 9.7}, "third": {"300 K": 1.3, "600 K": 1.9, "900 K": 2.6}}, "undoped_carriers_of_each_sign_per_cm3": {"300 K": 1.9e+19, "600 K": 3.5e+19, "900 K": 6.4e+19}, "fermi_level_above_the_conduction_band_bottom_eV": {"300 K": [0.08, 0.09, 0.18, 0.45], "600 K": [0.07, 0.08, 0.15, 0.45], "900 K": [0.06, 0.06, 0.13, 0.45]}, "conductivity_mass_in_electron_masses": {"300 K": [0.12, 0.12, 0.13, 0.18], "600 K": [0.13, 0.13, 0.14, 0.18], "900 K": [0.14, 0.14, 0.15, 0.19]}, "seebeck_mass_in_electron_masses": {"300 K": [0.36, 0.38, 0.86, 0.4], "600 K": [0.67, 0.69, 0.86, 0.47], "900 K": [0.79, 0.79, 0.82, 0.47]}, "highest_power_factor_over_relaxation_time_1e10_W_per_m_K2_s": {"300 K": 33, "600 K": 76, "900 K": 99}, "doping_at_that_power_factor_per_cm3": {"300 K": 2e+20, "600 K": 3e+20, "900 K": 3e+20}, "seebeck_coefficient_at_that_power_factor_microvolt_per_K": {"300 K": -84, "600 K": -123, "900 K": -135}, "with_a_coefficient_of_at_least_100_microvolt_per_K": {"highest_power_factor_over_relaxation_time_1e10_W_per_m_K2_s": {"300 K": 31}, "doping_at_that_power_factor_per_cm3": {"300 K": 1e+20}, "seebeck_coefficient_at_that_power_factor_microvolt_per_K": {"300 K": -100}}, "overlap_of_these_bands_eV": 0.13}, "structure": {"cell": {"a": 15.265, "b": 4.265, "c": 5.859, "beta": 107.04}, "sites": [["Bi", "4i", 0.1609, 0, 0.2548], ["Te", "4i", 0.4887, 0, 0.7268], ["S", "4i", 0.214, 0, 0.7155]], "relaxed_in": "r²SCAN+rVV10", "starting_structure": "a calculated one from the Alexandria database"}, "ground_state": {"method": "r²SCAN+rVV10", "program": "dft", "energy_above_hull_meV_per_atom": 53, "magnetic_order": "none"}, "notes_on_the_results": {"notes": ["The bands are r²SCAN's, corrected by a fit to HSE06's own levels at 47 k-points. Near the edges the fit misses a point that is left out of it by about 3 meV, on average.", "The bands have an overlap of 0.13 eV, against an overlap of 0.33 eV in r²SCAN with spin–orbit coupling. A narrow gap or an overlap can change much with the method, and these results with it. HSE06 was made self-consistent on a thin k-mesh, which can widen a narrow gap by about 0.05 eV.", "Within 0.3 eV of their bottom, the conduction bands have minima at the zone-boundary point k = (0, 0, 0.5) (one valley), at a point near k = (0.66, 0.28, −0.5) (4 valleys, 0.17 eV higher) and at a point near k = (0, 0.5, 0.5) (2 valleys, 0.22 eV higher). Here k is in the reciprocal axes of the conventional cell. Valleys with a barrier of under 15 meV between them count as one.", "If the real crystal has a gap, even HSE06 may leave it too narrow or closed, since the structure was relaxed without one, which can move the bonds that set it.", "The undoped crystal's own electrons and holes change the coefficient by 10 μV/K or more up to 10¹⁹ per cm³ at 300 K, up to 10²⁰ at 600 K and up to 10²⁰ at 900 K, and the second set's often at heavier doping and lower temperature too. Those values hang on the overlap, and on giving electrons and holes the same relaxation time.", "The undoped values hang on the overlap, and the coefficient above all on the assumption that electrons and holes have the same relaxation time.", "The values without an axis are for grains of all orientations side by side. In so low a symmetry the axes are the conductivity's principal ones, which are found anew at each doping and temperature. It can conduct under 5% as well along the second and along the third as it does at best, so the coefficient there is of little use, and a few carriers of the other sign can set it.", "The highest power factor is sought among the dopings of 10¹⁷ to 10²¹ per cm³ that give the coefficient the carriers' own sign, and leave the Fermi level within 0.5 eV of the overlap. At 300 K its coefficient is under 100 μV/K in size, so the carriers' own conduction of heat would leave a poor thermoelectric.", "The remaining notes are on the crystal's structure and ground state.", "The ground state's bands, in r²SCAN+rVV10, touch or overlap only slightly, and that functional can close a real gap.", "Spin–orbit coupling takes the ground state's density of states at the Fermi level from 0.05 to 0.07 per eV per atom."]}, "run_times": {"this_property": ["r²SCAN single point, 2 runs (6 atoms): 7 s (64 k-points) and 21 s (540 k-points) on 4 vCPUs (AMD EPYC).", "r²SCAN single point with band energies, 2 runs (6 atoms, 240 k-points): 13 s (bands at 372 k-points) and 21 s (bands at 1,215 k-points) on 16 vCPUs (AMD EPYC).", "r²SCAN single point with band energies (6 atoms, 240 k-points, bands at 10 k-points): 20 s on 4 vCPUs (AMD EPYC).", "r²SCAN+SOC single point with band energies, 10 runs (6 atoms, 315 k-points): from 17 s (bands at 13 k-points) to 33 s (bands at 162 k-points) on 16 vCPUs (AMD EPYC), summing to 3.8 min.", "Gaussian-process model of a hybrid's correction to the bands, 3 runs: 2 s each on 4 vCPUs (AMD EPYC), summing to 6 s.", "HSE06+SOC single point with band energies, 2 runs (6 atoms, 36 k-points, light settings): 77 s (bands at 15 k-points) and 82 s (bands at 19 k-points) on 16 vCPUs (AMD EPYC).", "BoltzTraP2, band interpolation and Boltzmann transport (6 atoms, 4 bands, 708 irreducible k-points): 30 s on 4 vCPUs (Intel Xeon).", "BoltzTraP2, band interpolation and search for valleys (6 atoms, 4 bands, 708 irreducible k-points): 24 s on 4 vCPUs (Intel Xeon).", "Together these used 2.0 vCPU-hours."]}}